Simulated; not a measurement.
{"property": "capture of carriers at a defect's level", "host": "monoclinic HfO₂", "formula": "HfO2", "space_group": "P2_1/c", "defect": "As on a site of O", "symbol": "As_O", "level": "(+5/+4)", "lies_on": "site 2 of O's 2 kinds (3 Hf at a mean 2.08 Å in the crystal)", "method": "Every value is calculated by DFT, and not measured, in our plane-wave PAW DFT code. Each is under its method's name: the screened hybrid HSE06; DD-r²SCAN, which is r²SCAN with a share of 1/ε∞ = 0.22 of unscreened exact exchange; the middle-range hybrid HISS; or plain r²SCAN, whose gap is too narrow. The cell has 144 sites, on r²SCAN's lattice, with one mean-value k-point and smooth cutoffs centred on 510 eV (HSE06 and HISS) and 540 eV (DD-r²SCAN and r²SCAN). Each charge's start came from a search of many sites, shapes and spins in r²SCAN and HSE06. HSE06 relaxed those starts. To find two states that a downhill path joins, one charge's structure is then given the other charge and relaxed. Each method relaxed both states at those spins, and followed each along the line through the minima, with closed shells kept unpolarised. Lower electronic states were searched for at both minima's structures, and not at the other points. The points take a looser SCF tolerance than the default, which moved a test's energy by under 0.2 meV. Where the carrier leaves its orbital on the defect, the difference of the two curves is extended as a straight line. Levels have Kumagai and Oba's correction (Phys. Rev. B 89, 195205), and count from that method's own band edges. The ions beyond the cell are added, as a second vibration that a point charge displaces, to the relaxation energies, Huang–Rhys factors, light, barriers and cross-sections. Cross-sections follow Alkauskas, Yan and Van de Walle (Phys. Rev. B 90, 075202), on each method's anharmonic curves. All take HSE06's electron–phonon coupling with the bands within 26 meV of the edge, uncorrected for the cell's charge, and a point charge's Sommerfeld factor at HSE06's harmonic mean mass. That analysis is by our own code. There is no spin–orbit coupling, dispersion term, vibrational entropy or narrowing of the gap by vibrations.", "lab_check": {"result": "This kind missed most of the marks that were set before it was compared with measurements. Only its levels passed. The figures are HSE06's, mostly for Si, Ge and GaN, and no gate oxide or silicon nitride was checked.", "levels": "Passed in HSE06 and DD-r²SCAN, and missed in the other two. 55 of 57 were found, and missed by 0.13 eV on average (10% of the gap), and by up to 0.67. DD-r²SCAN's missed by 0.13, HISS's by 0.18 and r²SCAN's by 0.28. Differences within a host missed by 0.14 eV, which is 90% of their mean size, though those over 0.2 eV had the right sign in 93% of pairs. The only three in oxides (Ga₂O₃ and ZnO) were all about 0.4 eV too shallow (34 to 71% of their depth). HSE06's gaps of GaN and AlN are 8% too narrow, and the other hybrids' 5 to 16% too wide. Oxides' gaps may be further off.", "relaxation_energies": "Missed. 20 were too large by 0.17 eV on average (53% of the measured mean), as an offset and not a factor, and the other hybrids' were larger still. In GaN about 0.07 eV of that comes from how the measured ones are defined. Changes within a host were good to 28%, and those over 0.1 eV had the right sign in 96% of pairs. Ten phonon energies were 37% too low, largely as they leave out the ions beyond the cell.", "light": "Missed. All 16 energies were too low, by 0.45 eV on average (17%; DD-r²SCAN's missed by 12% and HISS's by 11%) and by up to 1.3 in ZnO, though changes over 0.2 eV within a host all had the right sign. Ten widths in GaN were within 11% on average, but their order was unreliable.", "cross_sections": "Missed badly. 30 of 44 got a value. The 16 that release under three times their relaxation energy were off by a median factor of 10, and by up to 10⁵. The other 14 were off by a median factor of about 6,000, and by up to 10¹⁰ or more, nearly all too low, as were all 7 at attractive centres.", "barriers": "Missed. The cross-sections' own had a value for only 11, which missed by 0.02 eV on average, or as much as their size. Of the 16 classical barriers on the curves, 8 were under 0.1 eV, and the rest were 0.12 to 2.3 eV. So a high barrier or a small cross-section here doesn't show that the real capture is slow."}, "known_error": "A random sample, of 69 levels of 25 defects, was repeated in HSE06 in a cell about twice as large, at one k-point. In gaps over 2 eV the levels moved by 0.3% of the gap on average, the relaxation energies by 1.5% of their mean and the barriers by 5% of theirs. In narrower gaps those were 1.3%, 7% and 27%, the last mostly in a few cases. Cross-sections typically moved under twofold, but at worst by over 10⁵ (in Ge). By the later, fuller set of those repeats, about one in nine distances between the minima, and one in seven Huang–Rhys factors, moved by 10% or more. Searching 26 crossings in all coordinates changed their barriers by about 20% of their mean, and lowered 5 by over 0.1 eV. In a small cell, VASP's HSE06 repeated 172 sums of the two relaxation energies to 0.3% of their mean in the wider gaps, and to 0.5% in the narrower. In one more it ended in another electronic state, and was 55% higher. A barrier that rests on an extended curve is rough. Searching 47 defects again, with three times the random moves, found a state that was over 0.1 eV lower at 5 of their 154 stable charges (3%), all in oxides.", "definitions": "Q is the mass-weighted distance along the straight line from the higher charge's minimum (x = 0) to the lower's (x = 1). A charge's relaxation energy is its energy at the other's structure above its own minimum. Its phonon energy is from the cell's curvature along Q about that minimum, and its Huang–Rhys factor counts the phonons in its relaxation. A barrier on the curves is the least classical energy at which the two states meet, with the carrier at its band's edge. Tunnelling or a crossing off the line can make a real activation energy far lower, and a repulsive centre's field adds to it. Marcus's is (released − λ)²/4λ, for the mean relaxation energy λ, where the two are within twofold. A capture is inverted if it releases more than the final charge's relaxation energy. Light's energies are vertical ones, between the level and that band's edge. They're given where they lie in the gap and both charges keep the carrier on the defect, and don't show that it glows. A width is at half height, for a Gaussian. It takes one vibration along the line for all those in the cell, and so is narrower than they would give wherever soft and stiff ones both take part. A cross-section is for direct capture by many phonons alone, into one final structure, and is the coefficient over √(3kT/m), with the density-of-states mass. It leaves out capture through excited or hydrogen-like states, other vibrations, Auger capture and light, so a real one can be far larger. The carrier is taken to be in its band, though many oxides trap holes by themselves. A host's atom between the sites, with an empty site beside it, has sometimes just swung aside by about 1 Å, with its bonds whole. A small v is a vacancy.", "notes_with_values_in_HSE06_unless_they_name_another_method": ["In this host HSE06 traps a hole with no defect, about 0.11 eV from its band's edge. So a defect binds one only by as much as its level is deeper than that.", "Some of these results are doubtful; see the notes after them."], "band_gap_eV": {"HSE06": 5.72, "DD-r²SCAN": 6.58, "HISS": 6.58, "r²SCAN": 4.59}, "level_above_valence_band_eV": {"HSE06": 2.78, "DD-r²SCAN": 3.17, "HISS": 3.4, "r²SCAN": 1.82}, "distance_between_the_minima_u½Å": {"HSE06": 6.15, "DD-r²SCAN": 6.49, "HISS": 6.24, "r²SCAN": 6.44}, "longest_move_of_an_atom_Å": {"HSE06": 0.48, "DD-r²SCAN": 0.5, "HISS": 0.49, "r²SCAN": 0.49}, "part_of_each_relaxation_energy_from_ions_beyond_the_cell_eV": 0.28, "states": [{"charge": 5, "net_spin_μB": 0, "structure_in_HSE06": "One As lies between the sites, with 4 O at 1.78 to 1.98 Å and 2 Hf at 2.61 to 2.69 Å. A 3-fold site of O is empty, 1.76 Å from the As. Of the host's other atoms, these have drawn apart: O–Hf from 2.16 to 2.99 Å.", "relaxation_energy_eV": {"HSE06": 2.29, "DD-r²SCAN": 2.45, "HISS": 2.55, "r²SCAN": 2.11}, "phonon_energy_meV": {"HSE06": 39, "DD-r²SCAN": 39, "HISS": 39, "r²SCAN": 38}, "Huang_Rhys_factor": {"HSE06": 55.0, "DD-r²SCAN": 59.0, "HISS": 61.0, "r²SCAN": 51.0}}, {"charge": 4, "net_spin_μB": 1, "structure_in_HSE06": "One As lies between the sites, with 2 O at 1.79 to 1.81 Å and 4 Hf at 2.69 to 2.82 Å. A 3-fold site of O is empty, 1.45 Å from the As.", "relaxation_energy_eV": {"HSE06": 1.11, "DD-r²SCAN": 1.19, "HISS": 1.19, "r²SCAN": 1.17}, "phonon_energy_meV": {"HSE06": 17, "DD-r²SCAN": 18, "HISS": 17, "r²SCAN": 18}, "Huang_Rhys_factor": {"HSE06": 52.0, "DD-r²SCAN": 55.0, "HISS": 56.0, "r²SCAN": 52.0}}], "electron_capture": {"reaction": "As_O(+5) + e⁻ → As_O(+4)", "centre": "attractive", "energy_released_eV": {"HSE06": 2.94, "DD-r²SCAN": 3.41, "HISS": 3.18, "r²SCAN": 2.77}, "barrier_on_the_curves_eV": {"DD-r²SCAN": "over 2.5", "HISS": "over 2.5"}, "Marcus's_barrier_eV": {"r²SCAN": 0.19}, "emitted_light_eV": {"HSE06": 1.83, "DD-r²SCAN": 2.22, "HISS": 1.98, "r²SCAN": 1.6}, "its_width_at_0_K_eV": {"HSE06": 0.41, "DD-r²SCAN": 0.41, "HISS": 0.42, "r²SCAN": 0.4}, "absorbed_light_that_frees_the_carrier_eV": {"HSE06": 5.23, "DD-r²SCAN": 5.86, "HISS": 5.72}, "doubts_on_the_cross_section": "With the coupling at As_O(+5) instead, HSE06 gives under 1e-24 cm². An attractive centre often captures much faster through its hydrogen-like states.", "direct_multiphonon_cross_section_at_300_K_cm²": {"HSE06": 6.9e-23, "DD-r²SCAN": "under 1e-24", "HISS": 3.6e-24, "r²SCAN": 7.3e-21}, "in_HSE06": {"coupling_eV_per_u½Å": 0.046, "coupling_taken_at": "As_O(+4)", "Sommerfeld_factor_at_300_K": 52.0, "coefficient_at_300_K_cm³_per_s": 6.5e-16, "cross_section_cm²": {"150 K": 4.2e-23, "450 K": 3e-22}, "its_activation_energy_near_300_K_eV": 0.06}}, "hole_capture": {"reaction": "As_O(+4) + h⁺ → As_O(+5)", "centre": "repulsive", "energy_released_eV": {"HSE06": 2.78, "DD-r²SCAN": 3.17, "HISS": 3.4, "r²SCAN": 1.82}, "barrier_on_the_curves_eV": {"HSE06": 0.05, "r²SCAN": 0.02}, "Marcus's_barrier_eV": {"r²SCAN": 0.01}, "emitted_light_eV": {"HSE06": 0.49, "DD-r²SCAN": 0.72, "HISS": 0.86}, "its_width_at_0_K_eV": {"DD-r²SCAN": 0.48, "HISS": 0.51}, "absorbed_light_that_frees_the_carrier_eV": {"HSE06": 3.89, "DD-r²SCAN": 4.36, "HISS": 4.59, "r²SCAN": 2.98}, "doubts_on_the_cross_section": "A point charge overstates the repulsion of so heavy or weakly screened a carrier.", "direct_multiphonon_cross_section_at_300_K_cm²": {"HSE06": 8.7e-24, "DD-r²SCAN": 1.4e-24, "HISS": "under 1e-24", "r²SCAN": 2.1e-23}, "in_HSE06": {"coupling_eV_per_u½Å": 0.018, "coupling_taken_at": "As_O(+5)", "Sommerfeld_factor_at_300_K": 8.4e-10, "coefficient_at_300_K_cm³_per_s": 5.7e-17, "cross_section_cm²": {"150 K": "under 1e-24", "450 K": 2.2e-22}, "its_activation_energy_near_300_K_eV": 0.22}}, "agreement_between_methods": {"the_level_lies": {"in the gap's lower half": "HSE06, DD-r²SCAN and r²SCAN", "in the gap's upper half": "HISS"}, "the_lower_barrier_on_the_curves_is": {"the hole's": "HSE06, DD-r²SCAN, HISS and r²SCAN"}, "the_electron's_capture_is": {"inverted": "HSE06, DD-r²SCAN, HISS and r²SCAN"}, "the_hole's_capture_is": {"inverted": "HSE06, DD-r²SCAN and HISS", "not inverted": "r²SCAN"}, "range_of_λ_among_the_hybrids_as_percent_of_its_mean": 9}, "atoms_in_HSE06": {"orbital_that_takes_the_carrier": "By Löwdin's projections at x = 0.5 and one k-point, which can make like atoms differ, it has 38% on As1 (mostly p), 12% on Hf1 (mostly d) and 12% on O1 (mostly p), and 2% on the half of the atoms that is furthest from the defect.", "bonds_and_near_distances_that_change_most_Å_from_+5_to_+4": ["O1–As1 1.784 → 2.557", "O2–Hf6 2.990 → 2.576", "Hf1–As1 3.196 → 2.788", "O4–As1 1.980 → 2.346", "Hf5–O1 2.280 → 2.094", "Hf3–As1 2.989 → 2.822"], "columns": "atom | place at x = 0, in Å from the defect's middle | move to x = 1, in Å | moments at x = 0 and 1, in μB | Bader charges likewise", "nearest_atoms": ["As1 | -0.28 -0.74 0.38 | -0.17 0.44 -0.05 | 0.00 0.41 | 1.76 1.11", "O1 | -0.59 -2.34 1.11 | -0.12 -0.33 0.15 | 0.00 0.10 | -1.32 -1.33", "O2 | -1.95 -0.05 0.37 | -0.26 0.18 0.12 | 0.00 0.04 | -1.34 -1.32", "O3 | -0.17 -0.13 2.15 | -0.03 0.07 -0.06 | 0.00 0.06 | -1.35 -1.32", "O4 | -0.30 -1.81 -1.29 | 0.07 -0.08 -0.10 | 0.00 0.10 | -1.35 -1.33", "Hf1 | -1.59 1.95 -0.75 | 0.01 0.06 0.00 | 0.00 0.09 | 2.71 2.65", "Hf2 | 1.76 -0.83 -1.25 | -0.08 -0.08 0.00 | 0.00 0.02 | 2.67 2.70", "Hf3 | 1.15 1.56 1.63 | -0.01 0.07 0.00 | 0.00 0.04 | 2.74 2.72", "O5 | -0.63 2.35 1.08 | -0.02 0.11 0.04 | 0.00 0.03 | -1.37 -1.37", "O6 | 2.46 0.34 0.46 | -0.12 -0.03 -0.01 | 0.00 0.00 | -1.42 -1.42", "O7 | 0.65 0.06 -2.72 | 0.00 -0.04 -0.06 | 0.00 0.01 | -1.36 -1.37", "Hf4 | -2.15 -1.29 2.23 | 0.08 -0.09 -0.06 | 0.00 0.01 | 2.71 2.71", "O8 | -0.22 3.20 -1.42 | 0.01 0.05 0.00 | 0.00 0.00 | -1.34 -1.34", "Hf5 | 1.10 -3.81 1.53 | -0.07 0.01 0.00 | 0.00 0.01 | 2.78 2.79", "Hf6 | -4.21 1.44 1.61 | 0.06 -0.04 -0.03 | 0.00 0.00 | 2.75 2.77"]}, "curves_in_HSE06": {"columns": "x | Q in u½Å | the cell's energy in eV above its own minimum, of As_O(+5) | of As_O(+4). Brackets mark a point that the curve leaves out, as one charge's electrons are changing their state there or before it, and a dash one that wasn't obtained.", "points": ["-0.46 | -2.82 | 2.666 | 4.213", "-0.37 | -2.25 | 1.451 | 2.885", "-0.26 | -1.60 | 0.624 | 1.912", "-0.19 | -1.19 | 0.310 | 1.494", "0.00 | 0.00 | 0.000 | 0.823", "0.25 | 1.54 | 0.279 | 0.480", "0.50 | 3.07 | 0.822 | 0.252", "0.75 | 4.61 | 1.416 | 0.072", "1.00 | 6.15 | 2.009 | 0.000", "1.36 | 8.36 | 2.928 | 0.194", "1.62 | 9.94 | 3.740 | 0.639", "1.88 | 11.52 | 4.799 | 1.439", "2.12 | 13.05 | 6.159 | 2.644"]}, "host_crystal": {"primitive_cell_Å": ["5.1136 0.0000 -0.0068", "0.0000 5.1816 0.0000", "-0.8647 0.0000 5.2237"], "supercell_matrix": [[-1, 2, -1], [1, 2, 1], [2, -1, -1]], "nearest_image_Å": 12.4, "means_over_directions_in_r²SCAN": {"optical_permittivity": 4.55, "static_permittivity": 17.6, "mean_longitudinal_optical_phonon_meV": 83}, "masses_of_one_band_and_valley_in_HSE06": {"electron": {"density_of_states": 1.6, "harmonic_mean": 1.3}, "hole": {"density_of_states": 3.1, "harmonic_mean": 2.7}}}, "notes_on_the_results": {"notes_with_values_in_HSE06_unless_they_name_another_method": ["In As_O(+5), As has left its site.", "This As_O(+4) lies 1.00 eV above the lowest that was found at that charge, which lies on site 1 of O's 2 kinds (4 Hf at a mean 2.20 Å in the crystal). The level between the two charges' lowest states, which needs a change of site, is at 1.78 eV from the valence band's edge.", "In As_O(+4), As has left its site.", "As_O(+4) is never the lowest charge (a negative U), by at least 0.15 eV: +5 and +3 are equal at 1.63 eV from the valence band's edge, though their lowest states and its own aren't all on one kind of site.", "In DD-r²SCAN and HISS the bound on the electron's barrier holds only on this straight line. Two parabolas with the mean relaxation energy would cross at under half that height, so a bent path may be far lower."]}, "run_times": ["HSE06 relaxation and search for lower electronic states in our DFT code, 4 runs (144 atoms): 32 to 48 s each on one H200.", "HSE06 in our DFT code: both charges' relaxations, the points of both curves, and the searches for lower electronic states (144 atoms): 236 s on one H200.", "HSE06 relaxation of the perfect supercell, and band edges in the primitive cell, in our DFT code (144 atoms): 19 s on one H200.", "HSE06 electron–phonon couplings with the band edges in our DFT code (144 atoms): 147 s on one H200.", "DD-r²SCAN in our DFT code: both charges' relaxations, the points of both curves, and the searches for lower electronic states (144 atoms): 265 s on one H200.", "DD-r²SCAN relaxation of the perfect supercell, and band edges in the primitive cell, in our DFT code (144 atoms): 17 s on one H200.", "HISS in our DFT code: both charges' relaxations, the points of both curves, and the searches for lower electronic states (144 atoms): 347 s on one H200.", "HISS relaxation of the perfect supercell, and band edges in the primitive cell, in our DFT code (144 atoms): 49 s on one H200.", "r²SCAN in our DFT code: both charges' relaxations, the points of both curves, and the searches for lower electronic states (144 atoms): 1,320 s on 32 vCPUs (AMD EPYC).", "r²SCAN relaxation of the perfect supercell, and band edges in the primitive cell, in our DFT code (144 atoms): 20 s on 32 vCPUs (AMD EPYC)."]}